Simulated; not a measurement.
{"formula": "Ba4Lu6O13", "space_group": "Iba2", "property": "dielectric response", "method": {"name": "r²SCAN perturbation theory, at 0 K", "program": "dft", "known_error": "In our tests against measurements, in r²SCAN, electronic permittivities of main-group and closed-shell compounds were typically 4% too high (65 crystals), and static ones under 20 were 4% off (85, mostly measured at room temperature)."}, "notes": ["The indices and the reflectance, at normal incidence, hold well below the gap and above the vibrations, and the polarisability is by Clausius and Mossotti's relation. A single permittivity is a mean over directions, and the single index and the reflectance follow from the mean electronic permittivity. The principal indices are listed lowest first, and the birefringence is their spread.", "Tensors have x along a and y in the plane of a and b, and a Born tensor is that of the atom at its site's listed position, with a row for each direction of the field. An element's sites are numbered in the structure's order.", "The listed frequencies are harmonic, at Γ and transverse, with each degenerate set given once. Stability away from Γ wasn't calculated.", "The static permittivity is for a cell that keeps its shape, so it leaves out any part from a piezoelectric strain.", "The remaining notes are on the crystal's structure and ground state.", "The gap in r²SCAN is typically 20 to 30% too narrow, by our tests."], "structure": {"cell": {"a": 12.184, "b": 20.907, "c": 5.982}, "sites": [["Ba", "8c", 0.1202, 0.3337, 0], ["Ba", "8c", 0.1423, 0.1584, 0.0056], ["Lu", "8c", 0.1036, 0.4502, 0.5117], ["Lu", "8c", 0.1233, 0.2419, 0.5012], ["Lu", "8c", 0.129, 0.0351, 0.5758], ["O", "4a", 0, 0, 0.3146], ["O", "8c", 0.0037, 0.2351, 0.7591], ["O", "8c", 0.0671, 0.4507, 0.8644], ["O", "8c", 0.1162, 0.3512, 0.4814], ["O", "8c", 0.1442, 0.1307, 0.5038], ["O", "8c", 0.2267, 0.0315, 0.8869], ["O", "8c", 0.2495, 0.2534, 0.7513]], "relaxed_in": "r²SCAN", "starting_structure": "a calculated one from the Materials Project"}, "values": {"static_permittivity": 17.1, "electronic_permittivity": 3.89, "ionic_permittivity": 13.2, "refractive_index": 1.97, "principal_refractive_indices": [1.96, 1.974, 1.987], "birefringence": 0.027, "reflectance_below_the_gap": 0.107, "electronic_polarisability_Å3_per_formula_unit": 44.7, "static_permittivity_tensor": [[18.3, 0, 0], [0, 14.2, 0], [0, 0, 18.8]], "electronic_permittivity_tensor": [[3.84, 0, 0], [0, 3.95, 0], [0, 0, 3.9]], "born_charges_e": [{"site": "Ba1", "mean": 2.63, "tensor": [[2.65, -0.24, 0.04], [-0.23, 2.63, -0.07], [0.06, -0.09, 2.62]]}, {"site": "Ba2", "mean": 2.66, "tensor": [[2.67, -0.14, 0.01], [-0.18, 2.62, 0.08], [0.01, 0.1, 2.69]]}, {"site": "Lu1", "mean": 3.37, "tensor": [[3.32, -0.11, -0.16], [-0.1, 3.83, -0.23], [-0.03, -0.2, 2.95]]}, {"site": "Lu2", "mean": 3.87, "tensor": [[4.11, 0.05, 0.02], [-0.05, 3.49, 0.01], [-0.02, -0.06, 4.0]]}, {"site": "Lu3", "mean": 3.22, "tensor": [[2.94, 0.15, 0.21], [0.09, 3.35, 0.16], [0.2, 0.15, 3.38]]}, {"site": "O1", "mean": -2.28, "tensor": [[-2.76, 0.12, 0], [0.25, -1.38, 0], [0, 0, -2.69]]}, {"site": "O2", "mean": -2.59, "tensor": [[-3.0, 0.01, 0.57], [0.02, -1.88, -0.01], [0.58, 0.02, -2.88]]}, {"site": "O3", "mean": -2.32, "tensor": [[-2.02, 0.01, 0.45], [0.01, -2.45, -0.23], [0.32, -0.07, -2.49]]}, {"site": "O4", "mean": -2.41, "tensor": [[-2.0, 0.18, 0.01], [0.15, -3.4, -0.11], [-0.01, 0.02, -1.85]]}, {"site": "O5", "mean": -2.34, "tensor": [[-1.7, -0.11, -0.02], [-0.11, -3.44, 0.26], [0.01, 0.29, -1.9]]}, {"site": "O6", "mean": -2.3, "tensor": [[-2.65, -0.38, -0.42], [-0.4, -1.96, 0.29], [-0.35, 0.28, -2.28]]}, {"site": "O7", "mean": -2.65, "tensor": [[-2.95, -0.07, -0.47], [-0.02, -2.1, -0.03], [-0.44, 0, -2.9]]}], "infrared_active_frequencies_cm-1": [46, 48, 52, 58, 61, 62, 64, 71, 72, 75, 76, 78, 80, 84, 86, 87, 93, 93, 94, 101, 102, 107, 109, 109, 110, 117, 118, 119, 125, 126, 131, 132, 134, 134, 141, 142, 143, 153, 153, 155, 157, 164, 171, 172, 174, 174, 177, 183, 188, 196, 200, 206, 213, 217, 221, 223, 225, 227, 230, 245, 254, 260, 265, 267, 275, 276, 292, 309, 310, 322, 323, 336, 340, 355, 356, 385, 389, 395, 401, 404, 408, 409, 440, 460, 478, 481, 486, 499, 510, 536, 548, 557, 567, 580, 589, 605, 613, 615, 637, 686, 745], "permittivity_that_each_adds": [0.23, 0.12, 0.4, 0.33, 0.03, 0.02, 0.22, 0.0, 0.25, 0.06, 0.0, 0.01, 0.08, 0.01, 0.29, 0.01, 0.02, 0.14, 0.0, 0.07, 0.05, 0.08, 0.2, 0.29, 0.21, 0.68, 0.0, 0.77, 0.1, 0.0, 0.02, 0.02, 0.02, 0.07, 0.21, 0.06, 0.03, 0.01, 0.05, 0.0, 0.01, 0.02, 0.05, 0.0, 0.02, 0.01, 0.0, 0.02, 0.06, 0.19, 0.21, 0.01, 0.65, 0.04, 0.69, 0.49, 0.84, 0.43, 0.57, 0.02, 0.02, 0.07, 0.01, 1.02, 0.02, 0.28, 0.01, 0.09, 0.33, 0.05, 0.15, 0.05, 0.38, 0.01, 0.07, 0.05, 0.0, 0.01, 0.25, 0.03, 0.0, 0.06, 0.04, 0.0, 0.09, 0.03, 0.0, 0.08, 0.0, 0.15, 0.15, 0.13, 0.0, 0.0, 0.0, 0.01, 0.0, 0.0, 0.0, 0.0, 0.0], "other_optical_frequencies_cm-1": [65, 71, 84, 85, 92, 97, 107, 110, 122, 123, 133, 146, 156, 168, 170, 182, 195, 202, 216, 223, 236, 268, 293, 343, 360, 415, 435, 466, 476, 504, 556, 580, 596, 715], "highest_polar_longitudinal_frequency_cm-1": 746}, "ground_state": {"method": "r²SCAN", "program": "dft", "energy_above_hull_meV_per_atom": 64, "magnetic_order": "none"}, "notes_on_the_results": {"notes": ["Of the 13.2 that the ions add to the mean permittivity, 1.02 comes from the vibration at 267 cm⁻¹ (kinetic energy 89% O). The lowest vibration that adds 0.1 or more is at 46 cm⁻¹ (49% Ba and 45% Lu), and adds 0.23. The polar vibrations' mean frequency, weighted by what each adds and taken over inverse squares, is 118 cm⁻¹.", "The lowest optical vibration's kinetic energy is 49% Ba and 45% Lu, and the highest one's 100% O.", "The remaining notes are on the crystal's structure and ground state.", "The crystal's relaxation began in space group P1 with 46 atoms in the primitive cell, and ended within 0.03 Å of the higher symmetry of space group Iba2."]}, "run_times": {"this_property": ["r²SCAN DFPT Γ-point phonons, permittivity and Born charges with their ground state (46 atoms, 24 k-points, further k-points of its own for the field's response): 41 min on 16 vCPUs (AMD EPYC)."]}}